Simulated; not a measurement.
{"material": "amorphous Ta₅₄Y₂₉Zr₁₇ oxide", "nominal_atomic_percent": {"O": 68.0, "Ta": 17.28, "Y": 9.28, "Zr": 5.44}, "how_its_cells_were_made": "The learned potential PET-MAD-S 1.6 cooled 6 melts of about 99 atoms (starting temperature 4100 to 4400 K) at 90 to 98 K/ps, with its pressure corrected to DFT's, to 45% of their starting temperature, and then to 300 K in a few ps. VASP, in r²SCAN+rVV10 without spin, then relaxed each glass's atoms and volume at 0 K. Springs kept the hot anions from pairing. So fast a quench leaves more disorder than a real glass has, and the composition may really crystallise or unmix.", "cell": "Number 3 of 6. One cell's values scatter about the glass's.", "atoms_in_the_cell": {"O": 66, "Ta": 17, "Y": 9, "Zr": 5}, "structure": {"method": "A learned potential's quench, last relaxed in r²SCAN+rVV10 by our DFT code.", "cubic_cell_side_angstrom": 10.909, "positions_angstrom": {"O": [[9.56, 8.65, 3.65], [2.1, 7.29, 5.23], [9.59, 8.91, 8.65], [1.8, 3.5, 7.1], [7.9, 0.67, 3.9], [6.38, 3.24, 2.03], [9.51, 2.28, 10.07], [4.41, 10.37, 5.07], [8.17, 5.61, 1.71], [2.45, 10.45, 3.4], [8.62, 0.16, 1.38], [7.97, 10.87, 8.93], [1.55, 8.57, 0.1], [10.56, 10.68, 10.6], [7.05, 8.38, 9.31], [2.88, 10.8, 0.29], [1.02, 1.94, 0.26], [6.04, 6.02, 7.61], [5.88, 8.68, 7.12], [9.71, 7.83, 0.79], [5.35, 3.15, 10.05], [7.84, 4.46, 9.82], [8.32, 7.73, 6.77], [10.68, 6.62, 5.99], [5.86, 6.36, 1.57], [9.05, 10.36, 6.43], [7.22, 6.82, 3.59], [7.32, 8.59, 1.61], [4.26, 8.43, 9.98], [3.73, 7.44, 1.83], [6.26, 0.79, 0.77], [4.77, 9.66, 2.08], [10.46, 4.56, 0.74], [10.25, 6.29, 3.06], [0.87, 4.3, 9.33], [3.56, 7.43, 7.73], [0.06, 1.05, 2.55], [5.99, 4.95, 4.87], [4.71, 7.43, 4.19], [2.2, 9.75, 8.47], [6.35, 3.39, 7.45], [3.45, 1.84, 2.35], [10.38, 1.69, 5.67], [2.0, 2.3, 4.42], [6.63, 9.09, 4.24], [6.69, 0.17, 6.62], [0.1, 3.81, 3.48], [4.46, 4.84, 2.75], [2.94, 1.78, 9.24], [3.31, 5.03, 5.31], [3.83, 4.49, 8.12], [8.12, 4.14, 3.77], [0.55, 9.36, 5.27], [5.26, 5.96, 9.97], [8.87, 2.6, 1.77], [0.55, 1.17, 8.03], [3.14, 3.73, 0.22], [2.5, 6.26, 10.33], [1.01, 7.36, 8.19], [5.56, 1.04, 3.41], [2.14, 5.34, 2.09], [9.61, 3.59, 7.83], [2.4, 0.5, 6.07], [9.67, 6.1, 9.08], [4.51, 2.18, 5.41], [1.42, 7.85, 2.85]], "Ta": [[0.25, 7.72, 4.43], [1.22, 1.94, 6.26], [6.18, 4.4, 9.03], [3.48, 1.06, 4.1], [5.63, 8.08, 2.57], [6.49, 4.94, 2.94], [9.76, 4.11, 9.57], [5.46, 7.56, 8.72], [6.27, 10.8, 4.83], [7.18, 1.47, 2.17], [7.74, 9.6, 7.54], [8.7, 7.41, 2.32], [9.97, 7.33, 7.78], [9.54, 4.32, 2.55], [10.17, 1.29, 0.87], [2.6, 3.6, 9.28], [2.46, 8.04, 9.4]], "Y": [[0.7, 6.57, 0.95], [2.02, 5.76, 6.9], [4.32, 1.6, 0.34], [8.52, 9.51, 10.68], [2.76, 9.29, 6.2], [1.68, 3.08, 2.18], [9.97, 10.88, 4.31], [9.27, 1.43, 7.77], [6.51, 7.05, 5.65]], "Zr": [[3.11, 6.24, 3.68], [1.44, 0.32, 9.73], [2.77, 9.4, 1.75], [4.86, 3.89, 6.15], [4.03, 5.62, 0.78]]}}, "density": {"method": "The volume that VASP's r²SCAN+rVV10 gave after the learned potential's quench.", "known_error": "It was 4% from the measured density (root mean square) in 45 oxide glasses and dense films.", "g_per_cm3": 6.89}, "thermal_conductivity": {"method": "Calculated by the harmonic theory of Allen and Feldman, in r²SCAN+rVV10 without spin, by our plane-wave PAW DFT code. That relaxed the cell's atoms again at its volume, to 0.003 eV/Å, and found its force constants by perturbation theory, at 500 eV and Γ. They were interpolated to 4×4×4 wavevectors, with the long-ranged forces of the Born charges. A mode's diffusivity sums its couplings to the others by the heat flux, and we gave that sum's delta function a Gaussian's standard deviation of 1.1 meV, which is four spacings of the lower half of the modes. The modes have Bose–Einstein statistics, and the structure is frozen at every temperature. Anharmonicity, the long free paths of sound waves, any electrons' heat and a film's interfaces are left out.", "known_error": "It usually reads low, and it failed its check on films. For about 55 bulk oxide glasses at room temperature, it gave a median 0.8 of the measured value, and 0.65 to 1.1 for eight in ten. About a quarter of those were measured as diffusivities, which we multiplied by our own heat capacities. For 19 oxide and nitride films the median was 0.8 too, but that range was 0.5 to 1.6, and it predicted the changes between one laboratory's films no better than assuming none. In–Zn and In–Ga–Zn oxides read 0.45 to 0.75, and no oxide of Hf or Zr could be checked. Other temperatures are nearly unchecked, and the cold values can be much lower still, as Si₃N₄'s was at 100 K.", "cautions": ["Some of these results are doubtful; see the notes after them."], "at_300_k_w_per_m_k": 0.802, "along_x_y_and_z_at_300_k_w_per_m_k": [0.949, 0.723, 0.736], "by_temperature_w_per_m_k": {"100 K": 0.419, "150 K": 0.565, "200 K": 0.671, "250 K": 0.748, "300 K": 0.802, "400 K": 0.872, "500 K": 0.91, "600 K": 0.934}, "notes_on_the_results": {"cautions": ["In this cell, some interpolated modes away from Γ are imaginary, and are left out.", "In this cell, halving or doubling the Gaussian changes the value at 100 K by 13%."]}}, "dielectric_response": {"method": "Perturbation theory in r²SCAN+rVV10 by our DFT code, on a shifted 2×2×2 mesh, with the ions' part from the harmonic modes at Γ. One soft mode can dominate that part in a cell.", "known_error": "These weren't themselves checked against measurements. In 356 oxide cells both constants were a median 2% above those of a method in VASP, whose static constant erred by about 25% against measured oxides. That one was 1.6 to 1.8 times too high for five of nine films with much La or Zr, and only 0.4 to 0.6 of the four highest measured constants, those of Nb₂O₅, SrTa₂O₆, LaLuO₃ and a bismuth borate.", "electronic_dielectric_constant": 4.2, "static_dielectric_constant": 18.5, "mean_born_charges_e": {"O": -2.41, "Ta": 5.68, "Y": 4.05, "Zr": 5.14}}, "run_times": ["r²SCAN+rVV10 relaxation, perturbation theory with a field and Allen–Feldman sums in our DFT code (97 atoms): 570 s on 16 vCPUs (AMD EPYC)."]}